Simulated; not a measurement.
{"formula": "Na2SrAl4Si4O16", "space_group": "Iba2", "property": "Bader charges", "method": {"name": "r²SCAN, with Bader's analysis of the density", "program": "our DFT code", "known_error": "In our tests on over 100 crystals, our DFT code's and VASP's mean charges of an element differed by 0.01 e in the median, and by about 0.3 e at most, in perchlorates, where our DFT code's match a calculation with all the electrons."}, "notes": ["A Bader charge is not an oxidation state: in a salt it's usually smaller, and in an alloy it also counts how the atoms share the space.", "Our own script averages the atoms' charges, and gives any maximum of the density on a bond between two like atoms of a non-metal or metalloid to those atoms.", "The remaining notes are on the crystal's structure and ground state.", "The gap in r²SCAN is typically 20 to 30% too narrow, by our tests."], "values": {"mean_charges_e": {"Na": 0.89, "Sr": 1.71, "Al": 2.58, "Si": 3.33, "O": -1.7}, "mean_basin_volumes_Å3": {"Na": 9.0, "Sr": 17.5, "Al": 3.5, "Si": 2.8, "O": 17.9}}, "structure": {"cell": {"a": 8.416, "b": 9.863, "c": 16.753}, "sites": [["Na", "8c", 0.0385, 0.177, 0], ["Sr", "4a", 0, 0, 0.2503], ["Al", "8c", 0.0692, 0.3078, 0.3411], ["Al", "8c", 0.2232, 0.4527, 0.0936], ["Si", "8c", 0.0758, 0.2998, 0.6585], ["Si", "8c", 0.237, 0.4475, 0.9062], ["O", "8c", 0.0028, 0.2799, 0.7464], ["O", "8c", 0.0529, 0.354, 0.0939], ["O", "8c", 0.0779, 0.357, 0.9083], ["O", "8c", 0.1143, 0.1427, 0.3735], ["O", "8c", 0.1197, 0.1458, 0.6305], ["O", "8c", 0.2169, 0.0038, 0.4964], ["O", "8c", 0.2249, 0.405, 0.6567], ["O", "8c", 0.2265, 0.4235, 0.3459]], "relaxed_in": "r²SCAN", "starting_structure": "a measured one from the Crystallography Open Database"}, "ground_state": {"method": "r²SCAN", "program": "our DFT code", "energy_above_hull_meV_per_atom": 0, "magnetic_order": "none"}, "run_times": {"this_property": ["Our DFT code, r²SCAN single point with Bader charges (54 atoms, 72 k-points): 27 s on 16 vCPUs (AMD EPYC)."]}}